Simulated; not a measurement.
{"formula": "PtGa5", "space_group": "P2_1/m", "property": "relaxed structure and formation energy", "method": {"name": "r²SCAN", "program": "dft", "known_error": "On alloys and other crystals with few anions or none in our tests, it missed measured formation enthalpies by 0.05 eV per atom and volumes by 1.5% on average. Its competing phases and elements may have used any of our builds. Put on one zero, their energies agreed within 0.13 meV per atom in nine of ten, but about one magnetic run in fifty ended in another state."}, "notes": ["A learned potential took the relaxation's first steps, and DFT finished it. No distortion of lower symmetry was looked for, except any that an order of spins or orbitals brings, so the crystal may be unstable against one.", "The values with spin–orbit coupling rest on a further run, with no atom moved. All the others leave it out.", "The hull is built from a list of measured and predicted phases of these elements, in the same method. Most of those were relaxed by a learned potential and then loosely by DFT, which in a few left the potential's cell as it was.", "In our tests the cohesive energies of 22 transition metals missed by 0.4 eV per atom on average, and a compound carries its elements' errors in proportion.", "The states at the Fermi level are averaged over about 0.1 eV.", "A label such as Pt1 counts that element's sites, in the structure's order.", "The formation energy is relative to fcc Pt and α-Ga."], "caution": "Some of these results are doubtful; see the notes after them.", "structure": {"cell": {"a": 6.386, "b": 15.853, "c": 8.812, "beta": 110.08}, "sites": [["Pt", "4f", 0.1843, 0.0947, 0.1735], ["Pt", "4f", 0.191, 0.0948, 0.6719], ["Ga", "2e", 0.1808, 0.25, 0.2793], ["Ga", "2e", 0.1841, 0.25, 0.5639], ["Ga", "4f", 0.0551, 0.5587, 0.1384], ["Ga", "4f", 0.0557, 0.5593, 0.6379], ["Ga", "4f", 0.1897, 0.6658, 0.4223], ["Ga", "4f", 0.1997, 0.6661, 0.9238], ["Ga", "4f", 0.2837, 0.1706, 0.9472], ["Ga", "4f", 0.4039, 0.0692, 0.4757], ["Ga", "4f", 0.4232, 0.6679, 0.2351], ["Ga", "4f", 0.4288, 0.6678, 0.7261], ["Ga", "4f", 0.4999, 0.0007, 0.1429]], "relaxed_in": "r²SCAN", "before_relaxation": {"source": "a calculated one from the Materials Project", "space_group": "P2_1/m", "cell": {"a": 6.491, "b": 15.837, "c": 9.052, "beta": 110.05}, "sites": [["Pt", "4f", 0.1877, 0.0957, 0.1746], ["Pt", "4f", 0.1923, 0.095, 0.6714], ["Ga", "2e", 0.1755, 0.25, 0.278], ["Ga", "2e", 0.1794, 0.25, 0.5601], ["Ga", "4f", 0.05, 0.5567, 0.1385], ["Ga", "4f", 0.0568, 0.5605, 0.6367], ["Ga", "4f", 0.1892, 0.6645, 0.4212], ["Ga", "4f", 0.2011, 0.6628, 0.9278], ["Ga", "4f", 0.2825, 0.1699, 0.9475], ["Ga", "4f", 0.399, 0.0694, 0.4737], ["Ga", "4f", 0.4225, 0.6661, 0.2357], ["Ga", "4f", 0.4246, 0.6668, 0.7246], ["Ga", "4f", 0.4986, 0.0004, 0.1423]]}}, "values": {"formation_energy_eV_per_atom": -0.323, "energy_above_hull_meV_per_atom": 0, "cohesive_energy_eV_per_atom": 3.64, "band_gap_eV": 0.0, "states_at_fermi_level_per_eV_per_atom": 0.26, "unenhanced_sommerfeld_coefficient_mJ_per_K2_per_mol_of_atoms": 0.6, "density_g_per_cm3": 8.62, "volume_Å3_per_atom": 17.46, "magnetic_order": "none", "formation_energy_with_spin_orbit_eV_per_atom": -0.317, "band_gap_with_spin_orbit_eV": 0.0, "states_at_fermi_level_with_spin_orbit_per_eV_per_atom": 0.26, "dimensions_of_bonding": 3, "is_polar": false, "nearest_neighbours_Å": {"Ga–Ga": 2.48, "Pt–Ga": 2.55}, "neighbours": {"Pt1 and Pt2": "9 Ga at 2.55 to 2.72 Å", "Ga1": "5 Ga (1 at 2.50, 2 at 2.81 and 2 at 2.83 Å) and 2 Pt at 2.64 Å", "Ga2 and Ga8": "5 Ga at 2.48 to 2.88 Å and 2 Pt at 2.57 to 2.63 Å", "Ga3 and Ga4": "3 Pt at 2.55 to 2.72 Å and 7 Ga at 2.70 to 2.98 Å", "Ga5 and Ga6": "1 Pt at 2.55 to 2.57 Å and 7 Ga at 2.58 to 3.10 Å", "Ga7": "5 Ga at 2.52 to 3.10 Å and 2 Pt at 2.59 Å", "Ga9 and Ga10": "8 Ga at 2.58 to 2.88 Å and 1 Pt at 2.59 Å", "Ga11": "5 Ga (1 at 2.52 and 4 at 2.86 to 2.98 Å) and 2 Pt at 2.58 and 2.59 Å"}, "lowest_mixture_of_other_formulas": [{"formula": "PtGa2", "space_group": "Fm-3m", "share_of_atoms": 0.5, "formation_energy_eV_per_atom": -0.63, "structure_is_from": "the Materials Project"}, {"formula": "Ga", "share_of_atoms": 0.5}], "energy_above_that_mixture_meV_per_atom": -8}, "notes_on_the_results": {"notes": ["Learned potentials relaxed some other structures of this formula and put them higher, and DFT didn't calculate them, so one may still be lower. The nearest is in space group I4/mcm, and is estimated to lie about 35 meV per atom higher.", "The relaxed crystal is itself among the listed phases, one from the Materials Project, and the Materials Project or the COD lists a sample in its space group.", "No moments survive from a start with parallel spins."]}, "run_times": {"relaxation_and_ground_state": ["The learned potential PET-MAD, first guess at the structure, which DFT may not use (48 atoms): 10 s on 4 vCPUs (AMD EPYC).", "r²SCAN single point, 4 runs (48 atoms): from 23 s (48 k-points, light settings) to 50 s (108 k-points) on 16 vCPUs (AMD EPYC), summing to 2.4 min.", "r²SCAN relaxation, 2 runs (48 atoms): 63 s (48 k-points, 5 steps) and 92 s (108 k-points, 4 steps) on 16 vCPUs (AMD EPYC).", "r²SCAN single point with band energies (48 atoms, 60 k-points, bands at 126 k-points): 2.1 min on 16 vCPUs (AMD EPYC).", "r²SCAN single point with density of states (48 atoms, 24 k-points, 192-point k-mesh for the density of states): 68 s on 16 vCPUs (AMD EPYC).", "r²SCAN+SOC single point with density of states (48 atoms, 24 k-points, 192-point k-mesh for the density of states): 4.0 min on 16 vCPUs (AMD EPYC).", "Together these used 3.3 vCPU-hours."]}}